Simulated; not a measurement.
{"formula": "ZrSi", "space_group": "Pnma", "property": "optical response and colour of a metal", "method": {"name": "r²SCAN", "program": "dft", "known_error": "In our tests on 21 metals, its reflectance near 633 nm missed the measured one by 4 percentage points in the median, but by 19 to 28 in copper, TiN and AuAl₂, and in an earlier test by 38 in VN."}, "notes": ["The spectrum is that of independent particles, without local fields or spin–orbit coupling. The free electrons' damping isn't calculated, but taken as 0.1 eV. The transitions between bands are smeared by 0.1 eV, and their lifetimes, which would smooth peaks and dips, are left out.", "A reflectance is a flat surface's at normal incidence, and the colour is that of its mirror reflection in daylight. They and ε are means over polarisations. The film is free-standing and has that mean ε, and the sunlight is AM1.5G. The sphere is far smaller than the wavelength, and a value for a range is a mean over photon energy.", "The lowest plasmon is taken as the first energy at which ε₁ rises through zero with an ε₂ under 2, or under 5 if that zero is sharp. The strongest peak of energy loss can lie far higher. Over 8 eV ε₁ often grazes zero, so the plasmon can be many eV wide, and another zero could have counted. Its energy hasn't been tested against measurement.", "The remaining notes are on the crystal's structure and ground state.", "A crystal with this formula and space group has been made, but this one began from another, predicted structure, and needn't have the same arrangement of atoms."], "values": {"unscreened_plasma_energy_of_free_electrons_eV": 2.6, "least_unscreened_plasma_energy_over_polarisations_eV": 2.3, "polarisation_of_plasmon_and_onset": "along c", "lowest_plasmon_eV": 18.21, "interband_onset_eV": null, "reflectance_percent": {"450 nm": 45, "550 nm": 48, "633 nm": 52, "650 nm": 52}, "permittivity_at_633_nm": {"ε1": 1.6, "ε2": 19}, "interband_ε2": {"0.5 eV": 72, "0.75 eV": 48, "1 eV": 39, "1.25 eV": 30, "1.5 eV": 24, "2 eV": 19, "3 eV": 14, "5 eV": 11}, "colour_CIELAB": {"L*": 75, "a*": 2, "b*": 4, "C*": 4}, "sunlight_absorbed_by_an_opaque_piece_percent": 45, "daylight_through_a_10_nm_film_percent": 27, "width_of_hyperbolic_range_eV": 0.0, "absorption_of_a_small_sphere_in_water_um2_per_um3": {"400 to 700 nm": 14, "700 to 1350 nm": 5.3}, "mean_interband_ε2_from_800_to_2500_nm": 40}, "structure": {"cell": {"a": 14.063, "b": 3.773, "c": 5.32}, "sites": [["Zr", "4c", 0.0373, 0.25, 0.2471], ["Zr", "4c", 0.2868, 0.25, 0.5024], ["Si", "4c", 0.1041, 0.25, 0.7615], ["Si", "4c", 0.3548, 0.25, 0.9894]], "relaxed_in": "r²SCAN", "starting_structure": "a calculated one from the Open Quantum Materials Database"}, "ground_state": {"method": "r²SCAN", "program": "dft", "energy_above_hull_meV_per_atom": 0, "magnetic_order": "none"}, "notes_on_the_results": {"notes": ["The free electrons' plasma energy is 2.60 eV (2.7 along a, 2.3 along b and 2.8 along c). The plasmon is given for light polarised along c, where the crystal conducts best. That polarisation's ε₁ first rises through zero at 0.67 eV, but with an ε₂ of 47 that is too damped to count as a plasmon. The lowest zero that is sharp, or has little loss, is the plasmon at 18.21 eV.", "For light polarised along c, the ε₂ of the transitions between bands is already over 1 at 0.3 eV, the lowest energy that is looked at, so no onset is given. A clear window, in which it stays under 1 just above the plasmon, is looked for only where the plasmon lies under 5 eV.", "At 633 nm, depending on the polarisation, it reflects 50% along a, 52% along b and 53% along c, a contrast of 3 points.", "The absorption of a small sphere of it in water has no strong, clear peak between 0.5 and 5 eV, but rises to 43 μm² per μm³ by 5 eV. The sphere's plasmon needs ε₁ near −3.5 and a small ε₂.", "From 5.05 eV to 6.31 eV, ε₁ is negative for one polarisation and positive for another, and that is the widest of several such stretches. But to count as hyperbolic it has to be larger in size than ε₂ in both, and no such range is 0.05 eV wide. Within that stretch it comes nearest at 5.96 eV, where ε is −0.91 + 9.9i along a, −1.7 + 12i along b and 1.3 + 10i along c."]}, "run_times": {"this_property": ["r²SCAN single point with independent-particle optics (16 atoms, 216 k-points, 123 empty bands): 46 min on 4 vCPUs (AMD EPYC)."]}}